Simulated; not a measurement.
{"fragment": "HF", "formula": "HF", "covered_by": "F*, 16 in the cell, or 14.9 a nm²", "face": "RuAl(100)", "about": "Part of a network of reactions for the thermal atomic layer deposition of RuAl on itself. The slab was cut from the crystal at rev-vdW-DF2's lattice (a = 2.993 Å), and is 8.8 Å thick, with its lowest 57% of atoms held and Al outermost. In rev-vdW-DF2 it had the lowest surface energy of 8 endings of 5 low-index faces that aren't polar, each in its smallest cell, at chemical potentials midway between those of the film's equilibria with its two neighbouring solids. In rev-vdW-DF2's tests of this slab with Cl, CO and an adatom, a finer k-mesh than the energies' moved an energy of adsorption by up to 0.02 eV (0.9%), a wider cell (where the site was the same) by 0.02 eV (0.9%), and more held layers by 0.02 eV (1.2%), where the percentages are of those energies' mean size.", "method": "Plane-wave PAW DFT in our DFT code. rev-vdW-DF2 made the structures and vibrations, from starts that learned potentials proposed, and r²SCAN+rVV10, optB88-vdW and RPBE are single points on those structures. optB88-vdW is close kin to rev-vdW-DF2, so their agreement shows little. RPBE has no dispersion, so it binds large fragments too weakly, to the slab and to each other. A star marks what is adsorbed. Energies are electronic, with no zero-point energy unless they say so. PET-MAD ran with D3 dispersion. The slab is Al48Ru36, with its lowest 48 atoms held, in a cell of 1.07 nm² by 25 Å, with a dipole correction. Its k-mesh is 2×2 shifted for structures and 3×3 for energies, which are extrapolated from a Gaussian smearing of 0.2 eV. Each energy had a search for lower electronic states. rev-vdW-DF2's also tested for a magnet, and the other methods have spin only where it found one. In a bond or a structure the slab's atoms are marked (s) and the layer's (l), and z is from the slab's highest atom under the layer alone. Atoms count as bonded within 1.22 times the sum of their covalent radii plus 0.1 Å, and hollows of different stacking aren't told apart. Wavenumbers are with the slab held still, so by the reduced mass the stretch of a bond to one of its atoms is too low, by up to about half where that atom is much the lighter. The layer is held still too, so the stretch of a heavy atom's bond to one of its light atoms can be several times too low. The layer's copies are spectators, and whatever the equation names is added to them. Every structure has that same count, which stay whole on the slab but are arranged anew, and its energy is taken against the layer alone, as its own search arranged it, which needn't be the lowest way. What is added can squeeze the spectators into the rest of a small cell, which can cost more than on a wide face at this coverage. Only a metal atom that is added, bare or in a complex, may bond to spectators, and not if one of its ligands is their like. Any other bond to one counts as another species, and so as another step. Whether such a layer would form, or last at a process's temperature, isn't tested here.", "the_layer_alone_in_rev-vdW-DF2": {"copies_by_their_bonds": {"F to 2 Al": 15, "F to 1 Al": 1}, "it_rebuilds_the_face": "It moves atoms of the slab by up to about 1.0 Å."}, "known_errors": ["Against 9 binding energies of H, O and small molecules on Ru, Rh and Ir, derived from measurements, the mean absolute error was 0.33 eV (29% of the mean size) in rev-vdW-DF2, 0.49 (43%) in r²SCAN+rVV10, 0.33 (29%) in optB88-vdW and 0.29 (25%) in RPBE. In rev-vdW-DF2, all of them were too strong. RPBE's error is mostly that of NH₃ and two alkanes, which it binds too weakly or not at all. In rev-vdW-DF2, 7 differences between them of over 0.2 eV (0.61 on average) were 25% off, and 100% had the right sign. So rev-vdW-DF2 missed our pass mark (0.2 eV and 25%, with differences under 50% off and 85% right in sign). Trends between faces are barely tested. No measured case had a halogen, a precursor or a large ligand, or was on Mo or a compound.", "That check is of clean faces. Among spectators only two values were checked, water's binding among O on Ru and CO's barrier to burning among O on Rh (with 0.44 of a layer, against the measured 0.5), and the mean absolute error was 0.18 eV (20% of the mean size) in rev-vdW-DF2, 0.33 (37%) in r²SCAN+rVV10, 0.18 (21%) in optB88-vdW and 0.27 (30%) in RPBE. These are too few for a pass.", "A lower arrangement may exist. A fragment that is no step's reactant has seldom had such a start.", "Of 161 random states and tops on covered faces, a search twice as long from another seed found one lower by over 0.1 eV for 29 (18%), by 1.12 eV at most, and only a higher one for 25. It found one for 1 of the 2 that had none.", "In 14 random cases with no spin in the narrower cells, VASP's r²SCAN+rVV10 gave the saddles' heights over their two ends within 0.008 eV of this program's on average (1.0% of their mean size), and 0.04 eV at worst."], "search": "The learned potential PET-MAD relaxed 112 starts, and then 64 changes to the lowest. One more had DFT's state on the clean face, held while the spectators settled. Some were set aside, as it bonded to a spectator (51 starts); it broke up (5 starts); one of the slab's atoms left its site (1 start). Another learned potential relaxed the lowest again. DFT relaxed 6 of the proposed structures.", "reaction": "HF(g) → HF*", "its_energy_eV": {"covered": {"rev-vdW-DF2": -0.32, "r²SCAN+rVV10": -0.37, "optB88-vdW": -0.35, "RPBE": -0.17, "range": "0.20 eV, 66% of their mean size (0.05 eV without RPBE)", "signs": "agree"}, "clean": {"rev-vdW-DF2": -0.32, "r²SCAN+rVV10": -0.34, "optB88-vdW": -0.32, "RPBE": -0.16}}, "rise_from_the_clean_face_eV": {"rev-vdW-DF2": 0.0, "r²SCAN+rVV10": -0.03, "optB88-vdW": -0.02, "RPBE": -0.01, "range": "0.03 eV, of values near zero (0.03 eV without RPBE)", "signs": "too near zero to tell"}, "in_rev-vdW-DF2": {"bonded": "it lies clear of the slab", "bonded_on_the_clean_face": "no bond to the slab", "bonds_to_the_slab_Å": "none, and the nearest contact is 3.30 Å", "own_bonds_Å": {"F1–H2": 0.94}, "bader_charge_e": -0.02, "bader_charges_e": {"F1": -0.73, "H2": 0.71}, "work_function_eV": {"the_layer_alone": 6.12, "with_it": 6.69}, "wavenumbers_cm-1": "21 49 144 543 561 3685", "to_the_nearest_spectators_Å": ["H2–F(l) 1.73", "F1–F(l) 3.07", "F1–F(l) 3.18"], "structure_Å": "F1 0.00 0.00 3.15; H2 -0.01 0.56 2.39; F(l) -0.05 1.41 0.88; F(l) 1.48 -1.18 0.74; F(l) -0.84 -1.86 0.71"}, "doubts": ["Some of these results are doubtful; see the notes after them."], "notes_on_the_results": {"doubts": ["HF*, with the layer, moves an atom of the slab by about 0.99 Å, so it doesn't simply lie on the face as that was cut.", "In rev-vdW-DF2 3 of 4 starts of HF* on the clean face didn't stay as they were. The lowest of those became F* + H*, 1.79 eV below the given state, which may be short-lived."]}, "run_times": ["a search for a fragment's layers with the learned potential PET-MAD (109 atoms): 2,915 s on 16 vCPUs (AMD EPYC).", "anneals by molecular dynamics, and relaxations with a learned potential, and not DFT (100 atoms): 97 s on one shared H100.", "relaxations with a learned potential, and not DFT, 2 runs (100 to 102 atoms): 1 s each on one shared H100.", "rev-vdW-DF2 relaxation of a slab in our DFT code, 10 runs (100 to 102 atoms): 59 to 165 s each on 16 vCPUs (AMD EPYC, Intel Xeon).", "rev-vdW-DF2 single point on a slab in our DFT code, with a search for lower electronic states, 3 runs (100 to 102 atoms): 19 to 272 s each on 16 vCPUs (AMD EPYC).", "a search for a fragment's poses with the learned potential PET-MAD (86 atoms): 103 s on 16 vCPUs (Intel Xeon).", "a search for a fragment's poses among spectators with the learned potential PET-MAD (102 atoms): 714 s on 16 vCPUs (AMD EPYC).", "a search for spectators' places around a held fragment with the learned potential PET-MAD (102 atoms): 309 s on 16 vCPUs (AMD EPYC).", "r²SCAN+rVV10 single point on a slab in our DFT code, with a search for lower electronic states, 2 runs (100 to 102 atoms): 194 to 242 s each on 16 vCPUs (Intel Xeon).", "optB88-vdW single point on a slab in our DFT code, with a search for lower electronic states, 2 runs (100 to 102 atoms): 40 to 127 s each on 16 vCPUs (AMD EPYC, Intel Xeon).", "RPBE single point on a slab in our DFT code, with a search for lower electronic states, 2 runs (100 to 102 atoms): 37 to 55 s each on 16 vCPUs (AMD EPYC).", "rev-vdW-DF2 force constants of an adsorbate by finite differences in our DFT code (102 atoms): 133 s on 16 vCPUs (AMD EPYC)."]}